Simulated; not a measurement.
{"formula": "YMgScSe4", "space_group": "Imma", "property": "lattice thermal conductivity", "of": {"temperature_K": 600}, "method": {"name": "the phonons' Boltzmann equation with three-phonon, four-phonon and isotope scattering, and wave-like tunnelling between branches, on forces from r²SCAN+rVV10", "program": "The DFT code, phono3py 4.13 and FourPhonon 1.3, with our own scripts for the force constants", "known_error": "In our test of r²SCAN near 300 K on 44 crystals that are bonded in three dimensions, it lay typically 13% above single crystals' measured values and 50% above polycrystals', and one in ten was off by a factor of 2."}, "notes": ["Y and Sc are ordered here on sites with like surroundings, over which a real sample may mix them at random. The conductivity is the ordered model's. Scattering by disorder is left out, so the disordered alloy's may be several times lower, above all where it mixes unlike masses.", "The conductivity is a mean over directions, for the perfect lattice as it is at 0 K, whether or not that survives to this temperature.", "The force constants were fitted to the forces in 100 randomly displaced supercells, with Born charges found by perturbation theory with r²SCAN.", "The strongest bonds set the cubic forces' share, which says little of a loosely held atom.", "The carriers' medians are weighted by the heat that each mode carries, and that of the free path needn't be the product of the other two. These medians follow whichever modes still carry the heat, so more scattering can raise them.", "Branches are counted from the lowest at each wavevector.", "The phonons' mesh has 630 wavevectors, and a listed mode's share of the heat is that of all its equivalent wavevectors together. The modes nearest Γ also stand for the longer waves that the mesh misses, so their shares, and those of the lowest frequencies, depend on the mesh. The four-phonon rates are sampled at random, so the lifetime and share of a mode that is scattered mostly that way can be far off.", "Tunnelling between branches is in the conductivity, and is left out of the shares of the heat and of the medians.", "An element's sites are numbered in the order in which the structure lists them.", "Wavevectors q are in the reciprocal axes of the conventional cell.", "The remaining notes are on the crystal's structure and ground state.", "The gap in r²SCAN+rVV10 is typically 20 to 30% too narrow, by our tests."], "values": {"conductivity_W_per_m_K": 2.7, "conductivity_by_axis_W_per_m_K": {"a": 2.7, "b": 2.8, "c": 2.7}, "isotopically_pure_conductivity_W_per_m_K": 2.7, "conductivity_in_100_nm_grains_W_per_m_K": 1.8, "conductivity_by_axis_within_one_100_nm_grain_W_per_m_K": {"a": 1.8, "b": 1.9, "c": 1.7}, "frequency_below_which_heat_is_carried_in_100_nm_grains_cm-1": {"50%": 46, "90%": 132}, "percent_of_heat_by_the_lowest_three_branches_in_100_nm_grains": 63, "lattice_thermal_diffusivity_mm2_per_s": 1.7, "isochoric_heat_capacity_MJ_per_m3_K": 1.56, "heat_carriers": {"median_free_path_nm": 44, "median_speed_km_per_s": 2.2, "median_lifetime_ps": 17, "percent_of_heat_capacity_that_carries_half_the_heat": 0.67}, "frequency_below_which_heat_is_carried_cm-1": {"50%": 35, "90%": 99}, "percent_of_heat_by_frequency_cm-1": {"0 to 20": 22, "20 to 40": 35, "40 to 60": 19, "60 to 80": 8, "80 to 100": 6, "100 to 120": 3, "120 to 140": 1, "140 to 160": 1, "over 160": 5}, "percent_of_heat_by_branch": {"1": 23, "2": 33, "3": 19, "4": 2, "5": 3, "6": 4, "7 to 42": 15}, "modes_that_carry_the_most_heat": [{"branch": 1, "at": "q = (0, 0, 1/5)", "equivalent_wavevectors": 2, "frequency_cm-1": 15, "speed_km_per_s": 2.5, "lifetime_ps": 150, "percent_of_heat": 2.7}, {"branch": 2, "at": "q = (1/9, 1/7, 1/5)", "equivalent_wavevectors": 8, "frequency_cm-1": 24, "speed_km_per_s": 2.5, "lifetime_ps": 52, "percent_of_heat": 2.7}, {"branch": 3, "at": "q = (1/9, 0, 0)", "equivalent_wavevectors": 2, "frequency_cm-1": 21, "speed_km_per_s": 4.5, "lifetime_ps": 63, "percent_of_heat": 2.7}, {"branch": 2, "at": "q = (0, 1/7, 0)", "equivalent_wavevectors": 2, "frequency_cm-1": 15, "speed_km_per_s": 2.6, "lifetime_ps": 140, "percent_of_heat": 2.6}, {"branch": 1, "at": "q = (1/9, 1/7, 0)", "equivalent_wavevectors": 4, "frequency_cm-1": 19, "speed_km_per_s": 2.5, "lifetime_ps": 82, "percent_of_heat": 2.4}, {"branch": 3, "at": "q = (1/9, 0, 1/5)", "equivalent_wavevectors": 4, "frequency_cm-1": 35, "speed_km_per_s": 4.5, "lifetime_ps": 25, "percent_of_heat": 2.3}, {"branch": 3, "at": "q = (0, 1/7, 0)", "equivalent_wavevectors": 2, "frequency_cm-1": 28, "speed_km_per_s": 4.6, "lifetime_ps": 36, "percent_of_heat": 2.2}, {"branch": 2, "at": "q = (1/9, 0, 0)", "equivalent_wavevectors": 2, "frequency_cm-1": 12, "speed_km_per_s": 2.6, "lifetime_ps": 150, "percent_of_heat": 2.1}], "heat_capacity_weighted_anharmonic_linewidth_percent_of_frequency": 2.8, "cubic_forces_at_classical_thermal_displacements_percent_of_harmonic": 28, "four_phonon_percent_of_heat_carrying_phonons_scattering": 15, "tunnelling_percent_of_conductivity": 8}, "structure": {"cell": {"a": 7.972, "b": 8.092, "c": 11.37}, "sites": [["Y", "4a", 0, 0, 0], ["Mg", "4e", 0, 0.25, 0.6267], ["Sc", "4c", 0.25, 0.25, 0.25], ["Se", "8h", 0, 0.0191, 0.2497], ["Se", "8i", 0.2468, 0.25, 0.0117]], "relaxed_in": "r²SCAN+rVV10", "starting_structure": "a calculated one from the Alexandria database"}, "ground_state": {"method": "r²SCAN+rVV10", "program": "dft", "energy_above_hull_meV_per_atom": 13, "magnetic_order": "none"}, "notes_on_the_results": {"notes": ["The conductivity would be 18% higher without four-phonon scattering, and unchanged in the relaxation-time approximation.", "Our own correction for the longest sound waves, which phono3py's mesh samples poorly, gives 13% of the conductivity.", "The grains' walls are taken to scatter every phonon. The conductivity in grains includes 0.23 W/(m K) of tunnelling, which was calculated again with the walls' scattering added to the modes' widths. The values by axis within one grain include tunnelling.", "Tunnelling isn't calculated again for the mean values without four-phonon scattering and with one isotope of each element, but is held at 0.23 W/(m K).", "By the fitted force constants, the lowest optical mode at Γ is 53 cm⁻¹, with 56% of its kinetic energy on Se (42% on Se2 and 14% on Se1) and 38% on Y; and the lowest mode of the waves that double the cell, at q = (1/2, 0, 1/2), is 36 cm⁻¹, moving the atoms mostly along b, with 60% of its kinetic energy on Se (50% on Se2 and 10% on Se1) and 36% on Y. Under 40 cm⁻¹ the fit can be off by tens of cm⁻¹, and can hide a weak instability. A mode can be low because its atoms are heavy, so these shares needn't show which atom is held most loosely.", "A separate calculation of its harmonic spectrum, by frozen waves, found no imaginary mode at its own wavevectors."]}, "run_times": {"this_property": ["Drawing of randomly displaced supercells: 1 s on 4 vCPUs (AMD EPYC).", "r²SCAN+rVV10 single point, 104 runs: from 6 s (42 atoms, 4 k-points) to 43 s (70 atoms, 12 k-points) on 16 vCPUs (AMD EPYC), summing to 29 min.", "r²SCAN DFPT permittivity and Born charges with their ground state (14 atoms, 48 k-points, further k-points of its own for the field's response): 52 s on 16 vCPUs (AMD EPYC).", "phono3py and FourPhonon, phonon Boltzmann transport with three-phonon scattering and randomly sampled four-phonon processes, after a fit of force constants to given forces (14 atoms, 630 three-phonon q-points): 4.7 min on 16 vCPUs (AMD EPYC).", "Together these used 9.3 vCPU-hours."]}}